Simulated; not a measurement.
{"material": "P6₃/mmc Sr(0001) on I4/mcm TiSb₂(112)", "family": "joints between two conductors", "design": {"substrate": "TiSb2", "film": "Sr", "fit": 1}, "method": "One abrupt interface between two stoichiometric slabs in vacuum, at 0 K, with the film strained to the substrate. Indices are on the axes of each space group's standard setting. Each crystal was relaxed beforehand in r²SCAN+rVV10 in VASP. The learned potential PET-MAD ranked its faces and endings, and with D3 chose the arrangement, and but for magnetic metals and some other magnets set the film's thinning and inner displacements and each slab's far face, which DFT holds as they are. r²SCAN+rVV10 in our DFT code (PAW, 480 eV, dipole correction) relaxed up to 6 Å on each side of the interface, and the same atoms of each slab alone, for up to three pairs of endings. The values are those of the pair with the highest work of separation less the cost of its two cuts, which is the potential's less what the bare slabs gain in DFT.", "check_against_measurements": {"summary": "The works were compared with published values for 30 pairs. The 6 pairs of solid elements, whose values rest on estimated surface energies, were 0.27 J/m² off (root mean square), but the 24 of a metal on a carbide, nitride or boride, mostly measured as liquid drops and then raised by 28% (the median by which the solid metals' calculated surface energies exceed their liquids' measured surface tensions), were 1.3 J/m² too high on average, and their differences hardly beat predicting none (1.15 against 1.26 J/m²). The work functions of 41 faces, nearly all of elements, were 0.31 eV off, and 0.11 eV too low on average. Works between other compounds, and the distance, are unchecked. About a fifth of the library was added after this comparison: most of its magnets, ordered alloys and semimetals, every crystal of over 24 atoms, and those with Pr, Nd or a noble gas.", "properties": {"work of separation": {"bar": "missed, with an error in a change of 1.18 J/m², against a bar of 0.45 and 1.44 for predicting no change", "least_change_taken_as_resolved": "1.45 J/m²"}, "contact potential": {"bar": "missed, with an error in a change of 0.41 eV, against a bar of 0.30 and 0.82 for predicting no change", "least_change_taken_as_resolved": "0.45 eV"}}}, "warnings": ["Nothing tests how far the two crystals would react in time, or whether this interface could be grown. Other faces, endings or oxygen contents can give very different values."], "caution": "Some of these results are doubtful; see the notes after them.", "substrate": {"formula": "TiSb2", "space_group": "I4/mcm", "lattice_lengths_A": [6.677, 6.677, 5.785], "face": "(112)", "cells_in_the_ending": 1, "outer_planes_before_relaxing": "Sb, Sb at 1.0 Å, Ti₂Sb₂ at 1.7 Å, Sb at 2.5 Å", "on_the_relaxed_bare_face": "each element's outermost atom lies at a depth of 0.0 Å for Sb and 1.4 Å for Ti", "bare_work_function_eV": 4.54}, "film": {"formula": "Sr", "space_group": "P6_3/mmc", "lattice_lengths_A": [4.275, 4.275, 7.102], "face": "(0001)", "cells_in_the_ending": 1, "outer_planes_before_relaxing": "Sr, Sr at 3.6 Å", "note": "The lattice lengths are the unstrained crystal's, and the bare levels the strained film's.", "bare_work_function_eV": 2.92}, "fit": "7 cells of Sr(0001) on 2 of TiSb₂(112), with [5-4-10] along [1-31], in 104.6 Å² and 88 atoms; the film is strained by −2.1% and −3.6% in the plane and +0.3% along its normal", "values": {"work_of_separation_J_per_m2": 1.89, "shortest_distance_across_A": 3.17, "contact_potential_eV": -1.62}, "standard_errors": {}, "definitions": {"work_of_separation_J_per_m2": "The energy to part the interface into two relaxed slabs, with the film still strained.", "shortest_distance_across_A": "The shortest distance between an atom of the substrate and one of the film.", "contact_potential_eV": "The film's work function less the substrate's, on the bare faces that join."}, "search": ["the learned potential PET-MAD, with D3's dispersion, relaxed 64 placings of 3 pairs of endings, and has a work of separation of 1.90 J/m² for this one", "TiSb₂ ends, before relaxing and in one cell of its face, in Sb, Sb at 1.0 Å, Ti₂Sb₂ at 1.7 Å, Sb at 2.5 Å", "Sr ends, before relaxing and in one cell of its face, in Sr, Sr at 3.6 Å"], "other_endings": ["in the same DFT with TiSb₂ ending in Sb, Ti₂Sb₂ at 0.7 Å, Sb at 1.5 Å, Sb at 2.5 Å, which ranks 0.26 J/m² behind: contact potential −1.63 eV and work of separation 1.57 J/m², with a bare work function of 4.54 eV for TiSb₂ and Sr–Sb nearest across (its joined cell's furthest atom, of Sr, moved 1.04 Å; less sure, for a rearranged bare slab)"], "bonding": "shortest distance across 3.17 Å (Sr–Sb, the film's atom first); contacts within 1.17 times their covalent radii and 0.7 Å of both atoms' shortest: Sr–Sb 25.8 per nm² at 3.17–3.90 Å, Sr–Ti 5.7 per nm² at 3.36–3.83 Å", "structure": {"cell_A": [[5.537, 9.443, 0.0], [-5.537, 9.443, 0.0], [0.0, 0.0, 38.4]], "symbols": "Ti Ti Sb Sb Sb Sb Ti Ti Sb Sb Sb Sb Ti Ti Sb Sb Sb Sb Ti Ti Sb Sb Sb Sb Ti Ti Sb Sb Sb Sb Ti Ti Sb Sb Sb Sb Ti Ti Sb Sb Sb Sb Ti Ti Sb Sb Sb Sb Ti Ti Sb Sb Sb Sb Ti Ti Sb Sb Sb Sb Sr Sr Sr Sr Sr Sr Sr Sr Sr Sr Sr Sr Sr Sr Sr Sr Sr Sr Sr Sr Sr Sr Sr Sr Sr Sr Sr Sr", "substrate_atoms": 60, "positions_from_the_learned_potential_A": [[-1.17, 14.23, 7.69], [-1.17, 9.38, 7.69], [1.53, 5.57, 7.37], [1.52, 8.59, 7.36], [-0.03, 2.36, 8.12], [-1.21, 16.53, 9.26], [-5.29, 9.47, 9.98], [0.24, 4.7, 9.98], [-2.55, 10.37, 9.95], [-2.55, 13.23, 9.94], [1.81, 7.08, 10.71], [0.23, 2.36, 11.7], [1.76, 4.72, 12.44], [-3.78, 9.44, 12.44], [-1.01, 15.09, 12.44], [4.53, 8.52, 12.44], [-2.23, 11.8, 13.19], [1.73, 7.09, 14.09], [-2.26, 9.48, 14.95], [-2.22, 14.13, 14.89], [0.53, 0.93, 14.97], [0.51, 3.79, 14.93], [-0.71, 16.53, 15.66], [-2.3, 11.81, 16.91], [-0.8, 14.28, 17.38], [-0.75, 9.29, 17.32], [2.0, 5.66, 17.14], [2.0, 8.51, 17.13], [0.5, 2.4, 18.33], [-1.26, 16.55, 19.63], [-1.17, 4.78, 7.69], [4.37, 9.38, 7.69], [1.53, 15.02, 7.37], [-4.01, 8.59, 7.36], [-0.03, 11.8, 8.12], [-1.21, 7.08, 9.26], [0.25, 9.47, 9.98], [0.24, 14.14, 9.98], [2.99, 10.37, 9.95], [2.98, 13.23, 9.94], [-3.73, 7.08, 10.71], [0.23, 11.81, 11.7], [1.76, 14.16, 12.44], [1.76, 9.44, 12.44], [-1.01, 5.65, 12.44], [-1.01, 8.52, 12.44], [3.31, 11.8, 13.19], [-3.8, 7.08, 14.18], [3.33, 9.48, 14.89], [-2.27, 4.69, 14.97], [0.52, 10.37, 14.92], [0.52, 13.24, 14.95], [-0.77, 7.08, 15.59], [3.25, 11.81, 17.01], [-0.75, 4.88, 17.33], [4.75, 9.35, 17.41], [2.01, 15.05, 17.52], [-3.52, 8.55, 17.46], [0.47, 11.8, 18.27], [-0.5, 7.16, 19.67], [-1.07, 11.8, 31.04], [1.28, 12.22, 27.57], [-1.08, 11.74, 24.12], [1.75, 9.39, 20.19], [-4.23, 9.11, 31.04], [-1.88, 9.52, 27.57], [-4.08, 9.04, 24.3], [-3.6, 7.15, 20.4], [-0.28, 7.76, 31.04], [2.07, 8.17, 27.57], [-0.37, 7.59, 23.1], [1.77, 4.93, 20.23], [2.09, 14.5, 31.04], [-1.09, 5.47, 27.57], [2.15, 14.46, 24.2], [-1.97, 3.83, 20.28], [0.51, 3.71, 31.04], [-2.67, 13.57, 27.57], [0.62, 3.59, 24.03], [-2.14, 10.54, 20.14], [2.89, 10.45, 31.04], [-0.3, 1.43, 27.57], [2.81, 10.52, 24.16], [-0.25, 0.53, 20.98], [3.68, 6.41, 31.04], [0.49, 16.27, 27.57], [3.78, 6.61, 23.56], [-0.09, 13.69, 20.86]], "relaxed_positions_A": [[-1.17, 14.23, 7.69], [-1.17, 9.38, 7.69], [1.53, 5.57, 7.37], [1.52, 8.59, 7.36], [-0.03, 2.36, 8.12], [-1.21, 16.53, 9.26], [-5.29, 9.47, 9.98], [0.24, 4.7, 9.98], [-2.55, 10.37, 9.95], [-2.55, 13.23, 9.94], [1.81, 7.08, 10.71], [0.23, 2.36, 11.7], [1.76, 4.72, 12.44], [-3.78, 9.44, 12.44], [-1.01, 15.09, 12.44], [4.53, 8.52, 12.44], [-2.23, 11.8, 13.19], [1.73, 7.09, 14.1], [-2.28, 9.47, 14.92], [-2.25, 14.13, 14.87], [0.51, 0.93, 14.93], [0.49, 3.79, 14.9], [-0.74, 16.53, 15.64], [-2.33, 11.81, 16.86], [-0.83, 14.29, 17.35], [-0.79, 9.26, 17.32], [1.98, 5.65, 17.15], [1.98, 8.51, 17.14], [0.4, 2.4, 18.34], [-1.3, 16.55, 19.71], [-1.17, 4.78, 7.69], [4.37, 9.38, 7.69], [1.53, 15.02, 7.37], [-4.01, 8.59, 7.36], [-0.03, 11.8, 8.12], [-1.21, 7.08, 9.26], [0.25, 9.47, 9.98], [0.24, 14.14, 9.98], [2.99, 10.37, 9.95], [2.98, 13.23, 9.94], [-3.73, 7.08, 10.71], [0.23, 11.81, 11.7], [1.76, 14.16, 12.44], [1.76, 9.44, 12.44], [-1.01, 5.65, 12.44], [-1.01, 8.52, 12.44], [3.31, 11.8, 13.19], [-3.81, 7.08, 14.17], [3.3, 9.48, 14.88], [-2.28, 4.69, 14.93], [0.5, 10.37, 14.9], [0.51, 13.24, 14.92], [-0.78, 7.08, 15.58], [3.23, 11.8, 16.96], [-0.79, 4.93, 17.33], [4.71, 9.32, 17.4], [2.0, 15.05, 17.49], [-3.54, 8.56, 17.45], [0.36, 11.79, 18.27], [-0.55, 7.15, 19.66], [-1.11, 11.77, 31.11], [1.25, 12.19, 27.64], [-1.15, 11.74, 24.16], [1.7, 9.38, 20.2], [-4.27, 9.07, 31.11], [-1.92, 9.49, 27.64], [-4.11, 9.03, 24.35], [-3.64, 7.14, 20.38], [-0.32, 7.72, 31.11], [2.04, 8.14, 27.64], [-0.42, 7.6, 23.11], [1.7, 4.94, 20.24], [2.06, 14.47, 31.11], [-1.13, 5.44, 27.64], [2.1, 14.46, 24.22], [-2.06, 3.78, 20.22], [0.48, 3.68, 31.11], [-2.71, 13.54, 27.64], [0.58, 3.6, 24.04], [-2.19, 10.54, 20.13], [2.85, 10.42, 31.11], [-0.34, 1.4, 27.64], [2.75, 10.55, 24.17], [-0.27, 0.53, 21.04], [3.64, 6.38, 31.11], [0.46, 16.24, 27.64], [3.74, 6.64, 23.55], [-0.18, 13.68, 20.9]], "largest_force_eV_per_A": 0.037}, "notes_on_the_results": {"warnings": ["The joined cell has rearranged, moving an atom of Sr in Sr by 3.3 Å, and another search could end elsewhere.", "Alone, the slab of Sr has rearranged, moving an atom of Sr by 2.4 Å, much as in the joined cell. Its bare levels are that slab's, and the work is measured against it.", "In the joined cell, through much of the slab of Sr, some distances between neighbours have changed by about 0.6 Å beyond any strain, so it may no longer have the structure that is named."]}, "run_times": ["structure search with the learned potential PET-MAD and D3 (88 atoms): 205 s on 16 vCPUs (Intel Xeon).", "r²SCAN+rVV10 relaxation of a slab in our DFT code, 4 runs (60 to 88 atoms): 94 to 366 s each on 16 vCPUs (Intel Xeon).", "r²SCAN+rVV10 single point of a slab in our DFT code, 4 runs (60 to 88 atoms): 67 to 258 s each on 16 vCPUs (Intel Xeon).", "r²SCAN+rVV10 relaxation of a slab in our DFT code (28 atoms): 80 s on 16 vCPUs (Intel Xeon).", "r²SCAN+rVV10 single point of a slab in our DFT code (28 atoms): 142 s on 16 vCPUs (Intel Xeon)."]}